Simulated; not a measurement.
{"formula": "Mn2TaGa", "space_group": "P4/mmm", "property": "electric field gradients and quadrupole couplings", "method": {"name": "r²SCAN", "program": "dft", "known_error": "In our tests on 74 crystals, none a known magnet or with a U, 83 quadrupole couplings lay typically 10% from the measured ones, but small ones can be far off, and in four salts with nearly degenerate d orbitals Fe's Mössbauer splittings were mostly 1.6 to 3 times too large."}, "notes": ["The gradients are for atoms at rest. Vzz is the tensor's principal value of largest size. A coupling is the size of eQVzz/h, for the isotope's tabulated quadrupole moment Q (Stone, IAEA, INDC(NDS)-0833, 2021).", "Spin–orbit coupling is left out, which can move the gradients at and beside Ta. In our tests it moved some heavy elements' by next to nothing, and Bi's in Bi₂Se₃ by over half.", "The gradients are those of the magnetic state, whose order, uneven filling of the orbitals or slight distortion can give a site a gradient or an asymmetry that the structure's symmetry forbids. Where it makes a site's atoms differ, the largest is given. An NQR line leaves out the hyperfine field of that order, which would split it.", "The remaining notes are on the crystal's structure and ground state.", "The magnetic orders were compared without spin–orbit coupling, which is strong on Ta, and can change which is lowest.", "r²SCAN can give a metal moments that are too large, or that the real one lacks, and can choose the wrong order.", "r²SCAN's large moments on Mn made several metals' volumes over 5% too large in our tests."], "caution": "Some of these results are doubtful; see the notes after them.", "values": {"sites": {"Mn": {"Vzz_1e21_V_per_m2": -1.5, "asymmetry": 0.0, "isotope": "55Mn", "quadrupole_coupling_size_MHz": 11.9, "highest_NQR_line_MHz": 3.58}, "Ta": {"Vzz_1e21_V_per_m2": 13.2, "asymmetry": 0.0, "isotope": "181Ta", "quadrupole_coupling_size_MHz": 1015, "highest_NQR_line_MHz": 217}, "Ga": {"Vzz_1e21_V_per_m2": -6.94, "asymmetry": 0.0, "Vzz_axis": "along c (towards a neighbouring Ta)", "isotope": "69Ga", "quadrupole_coupling_size_MHz": 28.7, "highest_NQR_line_MHz": 14.3}}}, "structure": {"cell": {"a": 3.244, "c": 5.596}, "sites": [["Mn", "2g", 0, 0, 0.2541], ["Ta", "1c", 0.5, 0.5, 0], ["Ga", "1d", 0.5, 0.5, 0.5]], "relaxed_in": "r²SCAN", "starting_structure": "a calculated one from the Alexandria database"}, "ground_state": {"method": "r²SCAN", "program": "dft", "energy_above_hull_meV_per_atom": 62, "magnetic_order": "antiferromagnetic"}, "notes_on_the_results": {"notes": ["By Löwdin's projections, Ga's p orbital along the axis of Vzz holds 1.02 electrons, and the two across it 0.86 each on average. These counts move charge from anions to cations, so they compare only between sites with like neighbours, and to about 0.03 electron. In our tests an imbalance of under 0.2 electron followed the gradient poorly.", "At Mn and Ta, a coarser mesh of k-points may change the gradient by up to a quarter, or by 0.04 × 10²¹ V/m² where it is small."]}, "run_times": {"this_property": ["r²SCAN single point with electric field gradients, 2 runs (8 atoms, spin-polarised): 17 s (1,568 k-points) and 28 s (3,240 k-points) on 16 vCPUs (Intel Xeon).", "r²SCAN single point (8 atoms, 726 k-points, spin-polarised): 49 s on 4 vCPUs (Intel Xeon).", "Together these used 15 vCPU-minutes."]}}